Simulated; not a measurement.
{"material": "amorphous SiO₂/largely crystalline HfO₂ with an oxide layer of 75% Ti and 25% Ho", "family": "dipole layers between amorphous silica and largely crystalline hafnia", "design": {"dopant": "Ho", "codopant": "Ti", "share": 75}, "added_cations_1e14_per_cm2": {"Ho": 1.81, "Ti": 5.44}, "method": "Learned potentials made this structure. NEP89 quenched the two films, and PET-MAD relaxed them, and then, with every mass set to 25 u, melted the middle of the stack at 5000 K, held it at 3200 K for 4.5 ps, cooled it to 1400 K in 9 ps and then to 100 K, and relaxed it. r²SCAN in our DFT code at 500 eV (PAW, Γ point, dipole correction) then relaxed it for up to 12 steps, towards 0.12 eV/Å. Atoms tagged 0 stayed where the potentials put them, and those tagged 2 moved as one body. The undoped stacks' and crystalline oxides' values were calculated beforehand in our DFT code, with the same PAW files. A threshold shift is the vacuum step of a blank, which is the same stack with a layer of HfO₂, less this stack's. The learned potential is poor for open 4f shells, so it melted Y in place of Ho, and only the DFT relaxation tells the two apart. There Ho is trivalent, with its 4f electrons held in the core, so their levels are left out of the gap.", "check_against_measurements": "This method missed its check: for six elements, differences between mean shifts were 0.32 V off, where 0.25 was allowed and predicting no change gives 0.44. That supports a large change's direction, and not its size. The other quantities are unchecked. No measured shift was compared for Ho. Measured with Ti alone, in other stacks: about +0.25 V for 1 nm of its oxide (Maeng et al., Applied Physics Letters 96, 082905, 2010).", "limits": "There is no silicon channel, gate metal or fixed charge, and the layer was put at the interface by hand. The potentials have no explicit long-range electrostatics. PET-MAD's energies favour large dipoles more than r²SCAN's do, so it probably exaggerates differences between layers. The slab's free faces can set its gap. The melt's height is fixed by an assumed volume for each oxide, which the added thickness mostly repeats.", "note": "This is one small glass. Its step scatters from glass to glass by 0.6 to 1.2 V, depending on the layer, so only the mean of many is a prediction. A state's shares are as our DFT code divides it among the atoms, and another division would give other shares.", "caution": "Some of these results are doubtful; see the notes after them.", "zero_of_the_shifts": "The blank only adds HfO₂ to HfO₂, which should shift nothing, yet its vacuum step lies 0.26 ± 0.05 V from that of the stack with no layer, for an unknown cause. So the zero of these shifts is unsure by about that much, and those from the blank were mostly more negative than the measured ones. This layer's mean shift is negative from the blank and positive from the stack with no layer, so the calculation doesn't show which way it moves a threshold.", "threshold_shift_of_all_cells_V": {"mean": -0.212, "standard_error": 0.063, "cells": 127, "mean_from_the_stack_with_no_layer": 0.057}, "r2SCAN": {"vacuum_step_hafnia_less_silica_eV": 0.337, "slab_gap_eV": 3.277, "highest_filled_state_shares": {"O": 0.94, "Si": 0.0, "Hf": 0.06, "Ti": 0.01, "Ho": 0.0}, "lowest_empty_state_shares": {"O": 0.21, "Si": 0.0, "Hf": 0.03, "Ti": 0.76, "Ho": 0.0}, "threshold_shift_V": -0.791, "largest_force_left_eV_per_angstrom": 0.408, "dopants": {"Ho": {"effective_coordination_number": 3.77, "oxygen_bond_angstrom": 2.175, "share_of_its_oxygens_on_Si": 0.44, "share_of_its_oxygens_on_Hf": 0.33}, "Ti": {"effective_coordination_number": 4.48, "oxygen_bond_angstrom": 1.867, "share_of_its_oxygens_on_Si": 0.21, "share_of_its_oxygens_on_Hf": 0.67}}, "Si_O_Si_bridges": 43, "oxygens_on_one_Si": 10, "O_O_bonds": 0}, "structure_from_the_learned_potentials": {"cell_angstrom": [10.5, 10.5, 29.0], "elements": "O O Si Si Si O O O Si O O Si O O Si O Si O Si Si O O O O O Si O Si O O O O Si O Si Si O O Si O O O O Si O O O O O O Si O O Si O O O O O O Si O Si O Si Si O O O Si Si O O O O O O O Hf O O Hf O Hf O Hf Hf O Hf O Hf Hf O O Hf O O O Hf O O O O O O Hf O O Hf O O Hf O O Hf O Hf O Hf O Hf Hf Hf O Hf O Hf O O O Hf O O O O O O O O O Hf O O Hf O O Ti O O Ti O O Ho O Ti O O O Ti O Ho O O O O Ti Ti", "tags": "11100011100110011011101000011110000000100010011110101111001111101011100022111121112122111221121122212221122111211111211112212211121212112211111211111111111111111111111", "positions_angstrom": [[5.498, 10.362, 10.896], [1.574, 0.518, 10.66], [2.511, 7.015, 10.68], [5.177, 0.056, 6.777], [10.236, 8.836, 7.163], [8.065, 0.122, 8.476], [2.096, 2.976, 10.402], [10.09, 7.608, 13.587], [9.025, 1.88, 11.726], [1.141, 4.42, 7.557], [4.697, 5.555, 5.596], [3.255, 4.163, 10.47], [9.059, 3.604, 11.632], [2.021, 5.082, 5.192], [1.091, 3.98, 5.99], [0.468, 5.52, 12.332], [4.941, 8.756, 11.164], [6.965, 6.523, 6.74], [9.09, 10.057, 9.611], [5.908, 3.842, 9.357], [1.527, 6.518, 9.46], [5.476, 10.496, 8.34], [8.016, 6.972, 9.065], [4.266, 1.364, 6.378], [8.49, 2.088, 6.747], [3.159, 6.142, 5.722], [2.283, 10.496, 5.406], [5.379, 0.906, 9.602], [1.58, 7.765, 11.739], [0.79, 10.062, 13.065], [7.208, 4.519, 10.016], [9.384, 10.019, 6.367], [2.674, 8.983, 5.92], [4.204, 9.258, 6.498], [2.622, 1.268, 6.39], [8.585, 3.684, 6.404], [8.774, 4.814, 7.584], [2.877, 6.382, 7.31], [2.323, 1.48, 9.593], [6.706, 0.15, 6.171], [2.934, 7.616, 5.038], [1.292, 8.655, 6.752], [2.133, 6.9, 14.106], [8.154, 0.487, 6.898], [1.854, 2.555, 5.812], [8.5, 8.965, 10.671], [4.825, 3.792, 10.614], [9.407, 0.921, 10.455], [6.272, 2.234, 9.278], [9.471, 7.399, 6.97], [7.84, 4.735, 11.483], [7.084, 4.106, 5.813], [0.977, 10.119, 15.761], [1.503, 0.807, 12.316], [7.575, 1.548, 12.286], [3.049, 5.562, 11.29], [10.009, 3.853, 5.557], [5.543, 4.683, 7.96], [3.729, 8.05, 10.285], [8.296, 6.306, 11.538], [7.778, 7.515, 10.554], [4.778, 3.414, 13.972], [0.943, 6.928, 12.982], [2.164, 1.002, 7.95], [5.857, 4.674, 13.995], [2.068, 5.464, 8.373], [2.945, 1.244, 12.873], [3.901, 1.441, 9.794], [6.756, 4.5, 12.644], [8.352, 6.4, 7.602], [6.032, 5.204, 6.486], [10.206, 9.215, 8.744], [9.423, 3.249, 22.317], [1.917, 10.109, 21.698], [9.786, 1.992, 20.342], [2.409, 2.991, 18.235], [7.504, 6.895, 21.483], [2.719, 0.061, 18.202], [3.359, 8.51, 22.147], [0.199, 7.534, 15.993], [6.836, 1.932, 21.453], [8.398, 8.725, 18.517], [10.001, 8.593, 23.962], [5.872, 3.593, 20.987], [1.948, 1.514, 23.623], [3.128, 1.473, 21.96], [6.607, 2.809, 16.442], [5.031, 5.613, 21.133], [3.039, 3.224, 15.294], [4.177, 3.291, 22.113], [8.734, 1.33, 22.112], [1.401, 10.098, 19.672], [10.41, 8.46, 19.294], [6.858, 4.665, 22.858], [6.086, 10.275, 20.915], [4.782, 3.423, 19.315], [9.814, 6.943, 22.076], [7.26, 7.656, 23.888], [5.985, 6.529, 22.936], [3.246, 7.96, 16.118], [9.928, 10.084, 21.822], [1.552, 3.465, 21.824], [2.028, 8.561, 23.777], [8.465, 10.387, 17.397], [4.416, 8.86, 12.67], [0.674, 6.836, 23.537], [1.771, 6.725, 21.838], [2.0, 1.52, 20.29], [3.54, 4.827, 18.175], [2.436, 4.984, 20.042], [1.94, 4.94, 23.846], [4.197, 1.66, 18.222], [8.701, 2.242, 16.231], [6.454, 1.35, 14.906], [8.854, 1.512, 18.605], [9.871, 4.417, 14.582], [8.767, 5.153, 22.078], [7.575, 3.208, 18.271], [1.03, 3.221, 19.775], [1.952, 3.706, 13.64], [1.124, 6.822, 19.824], [3.071, 5.086, 22.138], [0.559, 3.298, 23.518], [5.001, 6.129, 18.364], [8.43, 8.452, 22.483], [9.943, 1.332, 23.805], [7.174, 10.109, 15.83], [10.15, 5.134, 20.083], [4.672, 3.45, 16.798], [7.427, 10.246, 22.481], [4.295, 7.847, 14.417], [9.964, 5.123, 23.858], [8.752, 9.882, 14.592], [5.444, 8.301, 21.7], [7.515, 4.667, 20.314], [2.541, 8.337, 20.128], [3.989, 6.676, 23.198], [4.355, 10.433, 22.385], [1.872, 6.387, 18.05], [7.993, 0.119, 19.863], [6.208, 6.751, 19.771], [4.663, 0.871, 20.036], [5.975, 1.077, 17.401], [0.735, 10.182, 23.411], [6.216, 7.79, 10.912], [3.239, 4.552, 8.924], [9.958, 3.47, 16.269], [5.151, 6.12, 14.051], [8.052, 6.612, 18.803], [1.886, 6.834, 16.158], [7.846, 8.144, 16.627], [10.141, 3.351, 18.222], [8.782, 6.569, 15.424], [2.704, 5.016, 16.166], [8.712, 4.784, 18.782], [9.143, 5.137, 16.955], [6.518, 8.71, 19.39], [0.095, 1.932, 12.482], [1.594, 0.868, 16.819], [5.73, 9.006, 15.059], [5.422, 1.385, 13.059], [1.046, 2.558, 15.916], [3.303, 1.393, 16.137], [0.292, 0.727, 18.262], [6.873, 4.532, 15.254], [0.319, 3.906, 13.104], [10.42, 9.308, 14.496]]}, "structure_after_r2SCAN": {"cell_angstrom": [10.5, 10.5, 29.0], "elements": "O O Si Si Si O O O Si O O Si O O Si O Si O Si Si O O O O O Si O Si O O O O Si O Si Si O O Si O O O O Si O O O O O O Si O O Si O O O O O O Si O Si O Si Si O O O Si Si O O O O O O O Hf O O Hf O Hf O Hf Hf O Hf O Hf Hf O O Hf O O O Hf O O O O O O Hf O O Hf O O Hf O O Hf O Hf O Hf O Hf Hf Hf O Hf O Hf O O O Hf O O O O O O O O O Hf O O Hf O O Ti O O Ti O O Ho O Ti O O O Ti O Ho O O O O Ti Ti", "tags": "11100011100110011011101000011110000000100010011110101111001111101011100022111121112122111221121122212221122111211111211112212211121212112211111211111111111111111111111", "positions_angstrom": [[5.524, 10.288, 10.885], [1.673, 0.459, 10.665], [2.516, 6.978, 10.726], [5.177, 0.056, 6.777], [10.236, 8.836, 7.163], [8.065, 0.122, 8.476], [2.122, 2.939, 10.408], [10.257, 7.382, 13.815], [9.11, 1.843, 11.656], [1.141, 4.42, 7.557], [4.697, 5.555, 5.596], [3.275, 4.137, 10.462], [9.128, 3.525, 11.499], [2.021, 5.082, 5.192], [1.091, 3.98, 5.99], [0.477, 5.397, 12.366], [4.987, 8.673, 11.229], [6.965, 6.523, 6.74], [9.089, 10.034, 9.604], [5.932, 3.829, 9.356], [1.55, 6.522, 9.473], [5.476, 10.496, 8.34], [8.04, 6.973, 9.057], [4.266, 1.364, 6.378], [8.49, 2.088, 6.747], [3.159, 6.142, 5.722], [2.283, 10.496, 5.406], [5.406, 0.878, 9.622], [1.607, 7.658, 11.848], [0.609, 9.949, 12.832], [7.237, 4.514, 9.987], [9.384, 10.019, 6.367], [2.674, 8.983, 5.92], [4.204, 9.258, 6.498], [2.622, 1.268, 6.39], [8.585, 3.684, 6.404], [8.774, 4.814, 7.584], [2.877, 6.382, 7.31], [2.361, 1.457, 9.6], [6.706, 0.15, 6.171], [2.934, 7.616, 5.038], [1.292, 8.655, 6.752], [2.315, 6.542, 14.08], [8.154, 0.487, 6.898], [1.854, 2.555, 5.812], [8.502, 8.949, 10.673], [4.847, 3.807, 10.587], [9.486, 0.904, 10.38], [6.297, 2.212, 9.307], [9.471, 7.399, 6.97], [7.92, 4.671, 11.443], [7.084, 4.106, 5.813], [0.905, 9.531, 15.629], [1.473, 0.698, 12.308], [7.708, 1.428, 12.267], [3.056, 5.519, 11.291], [10.009, 3.853, 5.557], [5.543, 4.683, 7.96], [3.735, 8.025, 10.372], [8.363, 6.254, 11.51], [7.811, 7.474, 10.561], [4.963, 2.933, 13.785], [1.068, 6.724, 13.077], [2.164, 1.002, 7.95], [5.958, 4.255, 13.969], [2.068, 5.464, 8.373], [2.799, 1.091, 13.113], [3.936, 1.429, 9.795], [6.922, 4.362, 12.646], [8.352, 6.4, 7.602], [6.032, 5.204, 6.486], [10.206, 9.215, 8.744], [9.662, 2.454, 22.24], [2.156, 9.314, 21.621], [10.051, 1.239, 20.274], [2.601, 2.208, 18.128], [7.726, 6.101, 21.395], [2.903, -0.675, 18.052], [3.598, 7.714, 22.07], [0.434, 6.357, 16.226], [7.05, 1.129, 21.357], [8.643, 8.047, 18.487], [10.24, 7.798, 23.885], [6.105, 2.813, 20.899], [2.186, 0.719, 23.546], [3.367, 0.678, 21.883], [6.795, 2.269, 16.42], [5.287, 4.831, 21.055], [3.169, 2.5, 15.07], [4.415, 2.496, 22.036], [8.973, 0.535, 22.036], [1.652, 9.339, 19.58], [10.677, 7.716, 19.212], [7.097, 3.87, 22.781], [6.304, 9.537, 20.86], [4.998, 2.633, 19.225], [10.052, 6.148, 21.999], [7.499, 6.861, 23.811], [6.224, 5.734, 22.86], [3.451, 7.324, 16.172], [10.167, 9.289, 21.745], [1.791, 2.67, 21.747], [2.267, 7.766, 23.7], [8.719, 9.726, 17.351], [4.62, 8.777, 12.779], [0.913, 6.04, 23.46], [2.01, 5.93, 21.761], [2.248, 0.746, 20.202], [3.787, 4.05, 18.089], [2.674, 4.174, 19.974], [2.179, 4.145, 23.769], [4.376, 0.895, 18.138], [8.874, 1.627, 16.085], [6.573, 0.842, 14.926], [9.075, 0.812, 18.569], [10.008, 3.947, 14.571], [9.006, 4.358, 22.001], [7.761, 2.442, 18.242], [1.267, 2.45, 19.698], [2.099, 3.538, 13.594], [1.397, 6.059, 19.754], [3.31, 4.291, 22.061], [0.798, 2.502, 23.441], [5.273, 5.324, 18.318], [8.669, 7.657, 22.406], [10.182, 0.537, 23.728], [7.234, 9.568, 15.937], [10.408, 4.421, 19.982], [4.81, 2.692, 16.675], [7.666, 9.451, 22.404], [4.387, 7.422, 14.457], [10.203, 4.328, 23.781], [8.584, 9.589, 14.419], [5.683, 7.506, 21.623], [7.829, 3.805, 20.282], [2.808, 7.571, 20.051], [4.228, 5.881, 23.121], [4.594, 9.638, 22.308], [2.269, 5.622, 18.042], [8.284, -0.641, 19.818], [6.386, 6.101, 19.725], [4.86, 0.085, 19.944], [6.193, 0.387, 17.336], [0.974, 9.387, 23.334], [6.245, 7.714, 10.894], [3.221, 4.527, 8.913], [10.106, 2.844, 16.197], [5.194, 5.667, 14.098], [8.248, 5.924, 18.798], [2.17, 6.041, 16.164], [8.086, 7.547, 16.583], [10.342, 2.658, 18.133], [9.009, 5.952, 15.486], [2.94, 4.278, 16.056], [8.92, 4.078, 18.759], [9.083, 4.352, 16.902], [6.713, 8.045, 19.302], [0.145, 1.85, 12.419], [1.747, 0.224, 16.717], [5.851, 8.426, 15.194], [5.74, 0.94, 13.073], [1.21, 1.91, 15.767], [3.434, 0.674, 15.991], [0.53, 0.039, 18.199], [6.949, 3.967, 15.216], [0.481, 3.731, 13.071], [10.285, 9.21, 14.262]]}, "notes_on_the_results": {"known_limit": "Where our DFT code holds a lanthanide's 4f shell in the core, it uses pslibrary's PAW files with an added f projector. That projector was set by agreement with VASP, so a repeat in VASP isn't wholly independent. "}, "run_times": ["melt and quench of 2 cells with the learned potential PET-MAD, 64 runs (167 atoms): 1,998 to 6,622 s each on 4 vCPUs (AMD EPYC, Intel Xeon).", "r²SCAN relaxation in our DFT code, 128 runs (167 atoms): 124 to 1,223 s each on 16 vCPUs (AMD EPYC, Intel Xeon).", "HSE06 single point in our DFT code, 4 runs (167 atoms): 518 to 1,206 s each on 16 vCPUs (AMD EPYC, Intel Xeon)."]}